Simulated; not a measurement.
{"formula": "KNiPuF6", "space_group": "P312", "property": "refractive index and optical absorption", "method": {"name": "r²SCAN+U by independent particles, moved to HSE06's gap, without excitons, local fields, phonons or spin–orbit coupling", "program": "dft", "known_error": "We have no test on magnets, and in our tests on 54 other crystals with direct gaps over 1.2 eV, it missed the refractive index measured below the gap by 3% on average."}, "notes": ["Spin–orbit coupling, which is left out, splits a partly filled f shell, and may change the gap and this spectrum markedly.", "The onsets share the error of HSE06's gap. We have no test on such magnets, and in our tests on four magnetic dioxides of actinides HSE06 missed the measured gap by 0.3 eV on average.", "Coordinates of k are in the reciprocal axes of the conventional cell.", "The remaining notes are on the crystal's structure and ground state.", "A partly filled 5f shell has several states in r²SCAN, and a calculation can end in one that is up to 0.1 eV per atom above the lowest, with another gap and another ranking of the magnetic orders.", "r²SCAN puts the filled 5f levels of plutonium too high and the empty ones too low, so the real gap may be much wider than r²SCAN's, as it was by 1.5 to 2 eV in our tests of three dioxides.", "With spin–orbit coupling a gap in r²SCAN+U is usually too narrow, so it needn't be nearer the real one than the gap without.", "r²SCAN+U can choose the wrong magnetic order, or give one to a crystal that really has none."], "caution": "Some of these results are doubtful; see the notes after them.", "structure": {"cell": {"a": 5.781, "c": 5.512}, "sites": [["K", "1a", 0, 0, 0], ["Ni", "1d", "1/3", "2/3", 0.5], ["Pu", "1f", "2/3", "1/3", 0.5], ["F", "6l", 0.035, 0.3834, 0.7034]], "relaxed_in": "r²SCAN+U (U = 2.4 eV on Ni)", "starting_structure": "a calculated one from the Alexandria database"}, "values": {"refractive_index_at_long_wavelengths": 1.45, "electronic_permittivity": 2.1, "refractive_index_at_589_nm": 1.46, "refractive_index_at_589_nm_by_polarisation": {"across c": 1.47, "along c": 1.43}, "birefringence_at_long_wavelengths": 0.036, "birefringence_at_589_nm": 0.038, "abbe_number": 67, "onset_of_direct_absorption_at_1_per_μm_eV": 4.61, "onset_above_band_gap_eV": 0.79, "onset_of_direct_absorption_at_10_per_μm_eV": 6.83, "direct_absorption_at_589_nm_per_μm": 0, "efficiency_of_an_ideal_solar_cell_0.5_μm_thick_by_direct_absorption_percent": 0.0}, "ground_state": {"method": "r²SCAN+U", "program": "dft", "energy_above_hull_meV_per_atom": 155, "magnetic_order": "ferrimagnetic"}, "notes_on_the_results": {"notes": ["Every transition is moved up by 2.53 eV, which makes the least direct gap 3.83 eV, as in HSE06. That is also its band gap.", "The transition across r²SCAN+U's least direct gap, at a point near k = (0.33, −0.17, 0.05), is forbidden or nearly so: its Kane energy 2|p|²/m is under 0.01 eV. No transition at that point up to 3.0 eV higher has a mean Kane energy of 1 eV.", "Direct absorption that is under 1 per μm, but can still matter in a thick piece, begins at the least direct gap of 3.83 eV.", "Some polarisation reaches 1 per μm at 4.06 eV, but from 4.17 to 4.59 eV none does, and only at 4.64 eV do they all. By axis, it is first reached at 4.14 eV across c and 4.06 eV along c. In between, the strongest absorption falls back to 0.00 per μm, at 4.24 eV.", "Up to 11 eV, the mean ε₂, smoothed by 0.1 eV, has peaks of 0.81 at 7.1 eV and 1.1 at 10.3 eV.", "The shift exceeds the gap that it corrects, so the strength of the absorption near the edge is uncertain. Where that absorption is strong, the index is uncertain too, even at long wavelengths. In a magnet one shift for all transitions is crude, and those within an ion's own shell, which colour many such crystals, are missing. Its magnetic order, with its orbitals, has less symmetry than the given structure, and so adds to any difference between polarisations. Domains, or warmth, would average that part out. With Pu, spin–orbit coupling could lower the edge by anything from almost nothing to about 1.2 eV, and no value from this spectrum is corrected for that. If p, d or f levels of Pu form a band edge, spin–orbit coupling mixes them, which can brighten a weak or forbidden transition, though not one that parity forbids, and can shrink the spread between polarisations. r²SCAN+U misplaces the f levels of Pu, so the transitions from or to them are unreliable.", "The order of its spins splits polarisations that the given structure makes alike, so the spread of the onsets is unsure, and the birefringence may owe something to that order.", "A weaker band lies below the main absorption, and the onset at 1 per μm may be either's.", "The remaining notes are on the crystal's structure and ground state.", "The ground state's moments on plutonium are the spins alone, without the orbital moments that spin–orbit coupling brings. The real moments on plutonium, and their order, may be quite different, or they may vanish.", "A distortion to a lower symmetry strains the crystal by up to 0.3% and shifts atoms by up to 0.02 Å, which is averaged out in the structure that is given."]}, "run_times": {"this_property": ["HSE06 single point with band energies, 2 runs (9 atoms, 60 k-points, bands at 8 k-points, spin-polarised): 4.6 to 4.9 min each on 16 vCPUs (Intel Xeon).", "PBEsol+U single point, 2 runs (9 atoms, 3×3×3 k-mesh, spin-polarised): 16 to 22 s each on 4 vCPUs (Intel Xeon).", "PBEsol+U search for the lowest filling of the orbitals (9 atoms, 3×3×3 k-mesh, spin-polarised, light settings): 46 s on 4 vCPUs (Intel Xeon).", "r²SCAN+U single point with independent-particle optics, 2 runs (9 atoms, 240 k-points, spin-polarised): 74 s (1 k-point for the optics, 30 empty bands) and 4.0 min (50 empty bands, k·p interpolation between the k-points) on 16 vCPUs (Intel Xeon).", "Together these used 4.0 vCPU-hours."]}}